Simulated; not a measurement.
{"formula": "PuHfBr6", "space_group": "C2/m", "property": "band gap", "method": {"name": "HSE06, without phonons or spin–orbit coupling", "program": "dft", "known_error": "We have no test on such magnets, and in our tests on four magnetic dioxides of actinides HSE06 missed the measured gap by 0.3 eV on average."}, "notes": ["Whether the gap is direct is judged in the zone of the magnetic cell, which is twice as large as the crystal's primitive cell and folds its bands.", "Spin–orbit coupling, which is left out, splits the 5f bands of plutonium, and may change this gap markedly.", "HSE06 with spin–orbit coupling isn't set up here for magnets.", "The remaining notes are on the crystal's structure and ground state.", "A partly filled 5f shell has several states in r²SCAN, and a calculation can end in one that is up to 0.1 eV per atom above the lowest, with another gap and another ranking of the magnetic orders.", "r²SCAN puts the filled 5f levels of plutonium too high and the empty ones too low, so the real gap may be much wider than r²SCAN's, as it was by 1.5 to 2 eV in our tests of three dioxides.", "The ground state's two gaps alone don't show whether spin–orbit coupling has inverted the bands.", "r²SCAN+rVV10 can choose the wrong magnetic order, or give one to a crystal that really has none."], "caution": "The crystal's structure or ground state is in some doubt; see the notes after the results.", "structure": {"cell": {"a": 6.902, "b": 11.626, "c": 6.781, "beta": 108.65}, "sites": [["Pu", "2a", 0, 0, 0], ["Hf", "2d", 0, 0.5, 0.5], ["Br", "4i", 0.2556, 0, 0.7253], ["Br", "8j", 0.2185, 0.3344, 0.7367]], "relaxed_in": "r²SCAN+rVV10", "starting_structure": "a calculated one from the Alexandria database"}, "values": {"band_gap_eV": 0.32, "gap_type": "direct", "least_direct_gap_eV": 0.32, "band_gap_with_spin_orbit_eV": null}, "ground_state": {"method": "r²SCAN+rVV10", "program": "dft", "energy_above_hull_meV_per_atom": 55, "band_gap_eV": 0.16, "band_gap_with_spin_orbit_eV": 0.25, "magnetic_order": "antiferromagnetic", "kind_of_order_is_decided_in_this_method": false}, "notes_on_the_results": {"notes": ["The remaining notes are on the crystal's structure and ground state.", "The ground state's moments on plutonium are the spins alone, without the orbital moments that spin–orbit coupling brings. The real moments on plutonium, and their order, may be quite different, or they may vanish.", "The magnetic order is undecided, since the lowest states are too close to rank with confidence.", "A run with spin–orbit coupling can settle in several states, so it was started both afresh and from the saved density of a run without the coupling. The start from the density gives the values with the coupling, since it ended 36 meV per Pu atom below the fresh start, which had a gap of 0.26 eV. These starts can't rule out a still lower state. Each run that read the density was on the DFT code, and its time includes a repeat of the run that saved it."]}, "run_times": {"this_property": ["HSE06 single point with band energies, 2 runs (16 atoms, 20 k-points, bands at 9 k-points, spin-polarised): 22 to 29 min each on 16 vCPUs (AMD EPYC).", "HSE06 single point with band energies (16 atoms, 20 k-points, bands at 9 k-points, spin-polarised): 15 min on 32 vCPUs (AMD EPYC).", "PBEsol+U single point, 2 runs (16 atoms, 6 k-points, spin-polarised): 6 to 13 s each on 4 vCPUs (AMD EPYC).", "PBEsol+U search for the lowest filling of the orbitals (16 atoms, 6 k-points, spin-polarised, light settings): 10 s on 4 vCPUs (AMD EPYC).", "Together these used 21 vCPU-hours."]}}